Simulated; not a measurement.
{"formula": "Y3PtSn2", "space_group": "Pnma", "property": "electric field gradients and quadrupole couplings", "method": {"name": "r²SCAN", "program": "our DFT code", "known_error": "In our tests on 74 crystals, none a known magnet or with a U, 83 quadrupole couplings lay typically 10% from the measured ones, but small ones can be far off, and in four salts with nearly degenerate d orbitals Fe's Mössbauer splittings were mostly 1.6 to 3 times too large."}, "notes": ["The gradients are for atoms at rest. Vzz is the tensor's principal value of largest size. A site's number counts its element's sites in the structure's order. The gradients are calculated with harder PAW data than usual, which can change the gradients at elements other than Pt by about a tenth.", "Spin–orbit coupling is left out, which can move the gradients at and beside Pt and Sn. In our tests it moved some heavy elements' by next to nothing, and Bi's in Bi₂Se₃ by over half.", "The gradient at Pt is what is left of large parts that cancel. In our repeats of gradients over 0.3 × 10²¹ V/m² that passed our other checks, our DFT code's and VASP's sizes differed by over a quarter at 3 of 36 sites of Pd and 12 of 55 of Pt.", "The gradients are those of the magnetic state, whose order, uneven filling of the orbitals or slight distortion can give a site a gradient or an asymmetry that the structure's symmetry forbids. Where it makes a site's atoms differ, the largest is given."], "caution": "Some of these results are doubtful; see the notes after them.", "structure": {"cell": {"a": 12.131, "b": 4.482, "c": 11.65}, "sites": [["Y", "4c", 0.055, 0.25, 0.1286], ["Y", "4c", 0.2328, 0.25, 0.8001], ["Y", "4c", 0.379, 0.25, 0.053], ["Pt", "4c", 0.1234, 0.25, 0.371], ["Sn", "4c", 0.3125, 0.25, 0.504], ["Sn", "4c", 0.4981, 0.25, 0.8069]], "relaxed_in": "r²SCAN", "starting_structure": "a calculated one from the Alexandria database"}, "values": {"sites": {"Y1": {"Vzz_1e21_V_per_m2": -3.05, "asymmetry": 0.55}, "Y2": {"Vzz_1e21_V_per_m2": 5.97, "asymmetry": 0.65}, "Y3": {"Vzz_1e21_V_per_m2": 3.09, "asymmetry": 0.14}, "Sn1": {"Vzz_1e21_V_per_m2": -9.17, "asymmetry": 0.95}, "Sn2": {"Vzz_1e21_V_per_m2": 5.7, "asymmetry": 0.52}}}, "ground_state": {"method": "r²SCAN", "program": "our DFT code", "energy_above_hull_meV_per_atom": 23, "magnetic_order": "ferromagnetic", "kind_of_order_is_decided_in_this_method": false}, "notes_on_the_results": {"notes": ["By Löwdin's projections, Pt's d orbitals hold 9.02 electrons, and dxy + dx²−y² − (dxz + dyz)/2 − dz² is −0.03, with z along the axis of Vzz. These counts move charge from anions to cations, so they compare only between sites with like neighbours, and to about 0.03 electron. A positive imbalance makes Vzz more positive, but uneven p orbitals, which aren't counted, often outweigh it.", "At Y1, Y2, Y3, Sn1 and Sn2, a coarser mesh of k-points may change the gradient by up to a quarter, or by 0.04 × 10²¹ V/m² where it is small.", "Where the asymmetry is near 1, Vzz's sign and axis say little.", "The remaining notes are on the crystal's structure and ground state.", "The magnetic order is undecided, since a rougher run with opposed spins, which are slight within the atomic spheres, ended near or below parallel spins and wasn't followed up. DFT often gives a metal weak moments that the real one lacks, so this one's may not be real."]}, "run_times": {"this_property": ["Our DFT code, r²SCAN single point with electric field gradients, 2 runs (24 atoms, spin-polarised, 800 eV cutoff): 4.3 min (144 k-points) and 32 min (350 k-points) on 16 vCPUs.", "Our DFT code, r²SCAN single point (24 atoms, 144 k-points, spin-polarised): 3.1 min on 16 vCPUs (Intel Xeon).", "Together these used 10 vCPU-hours."]}}